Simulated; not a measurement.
{"formula": "Sr2Bi3", "space_group": "Immm", "property": "orbital make-up of the electronic states", "method": {"name": "r²SCAN+rVV10, with Löwdin's projections of the states", "program": "our DFT code", "known_error": "In our tests on 61 crystals, our DFT code and VASP agreed within 0.05 eV on a centre and 1 point on a share nine times in ten, but another choice of orbitals often changes a share by 10 to 60% of itself, and typically moves a centre by 0.1 eV, or by 0.3 for an early metal's d and 0.7 for a metal's p."}, "notes": ["Our DFT code projects the states on free atoms' orbitals, made orthogonal by Löwdin's method, and our own script averages over energy, so counts and shares are approximate.", "A shell's centre is the mean energy of the middle 80% of its filled states, over all its element's atoms, and its marks are the means around their 10% and 90% points. Its count includes its share of the bonds, so a formally empty shell has one too.", "Energies are from the Fermi level, and states are counted down to −17 eV. A shell may have gaps between its marks, so its centre is a mean and needn't be a level. Weight in a distant band can pull a mark far out, and the centre too.", "Densities of states are of both spins, and are converged to about 5%, except beside narrow peaks and in dips. Those at the Fermi level are averaged over about 0.1 eV, so beside a steep edge they take in its tail.", "The rest of the states lies in shells that aren't named, such as most elements' outer s, or in no orbital, as between the atoms. Most metals' empty p shells aren't projected on, so their neighbours' counts and shares take in part of that weight.", "The empty d shell of Sr is projected on for the shares, and not for the counts.", "The d shell of Sr is wide enough to take in part of the neighbours' states, so its weight at the Fermi level can be too high.", "These states are calculated without spin–orbit coupling, which would split Bi 6p."], "caution": "The crystal's structure or ground state is in some doubt; see the notes after the results.", "structure": {"cell": {"a": 4.574, "b": 7.99, "c": 9.587}, "sites": [["Sr", "4i", 0, 0, 0.2754], ["Bi", "2b", 0, 0.5, 0.5], ["Bi", "4g", 0, 0.2976, 0]], "relaxed_in": "r²SCAN+rVV10", "starting_structure": "a calculated one from the Alexandria database"}, "values": {"filled_shells": {"Bi 6s": {"electrons_per_atom": 1.9, "centre_eV": -10.6, "lower_mark_eV": -11.9, "upper_mark_eV": -7.5}, "Bi 6p": {"electrons_per_atom": 3.9, "centre_eV": -2.1, "lower_mark_eV": -4.3, "upper_mark_eV": -0.6}}, "states_at_the_fermi_level_per_eV_per_atom": 0.47, "mean_states_per_eV_per_atom_in_ranges_from_the_fermi_level": {"−1.5 to 0 eV": 0.64, "−0.3 to 0 eV": 0.49, "0 to 0.3 eV": 0.34, "0 to 1.5 eV": 0.29}, "shares_at_the_fermi_level_percent": {"Bi 6p": 73, "Sr 4d": 20, "Bi 6s": 5, "the rest": 3}, "states_at_the_fermi_level_per_eV_per_atom_of_its_element": {"Sr 4d": 0.23, "Bi 6s": 0.035, "Bi 6p": 0.57}}, "ground_state": {"method": "r²SCAN+rVV10", "program": "our DFT code", "energy_above_hull_meV_per_atom": 9, "magnetic_order": "none"}, "notes_on_the_results": {"notes": ["Within 1.5 eV of the Fermi level the density of states, per eV and atom and averaged over about 0.1 eV, is highest (0.99) at −1.20 eV. It stays above half of that from −2.53 to −0.73 eV, which reaches beyond those 1.5 eV. Within 1.5 eV of the Fermi level it is lowest (0.19) at +0.45 eV.", "The remaining notes are on the crystal's structure and ground state.", "The crystal lies 9 meV per atom above another structure of this formula, a measured one (COD 4002360) in space group Pnna."]}, "run_times": {"this_property": ["Our DFT code, r²SCAN+rVV10 single point with density of states, 2 runs (5 atoms, 9×9×9 k-mesh, 17×17×17 k-mesh for the density of states): 24 to 46 s each on 16 vCPUs.", "Of these, the runs added for the analysis of the shells (methods run: r²SCAN+rVV10) used 12 vCPU-minutes.", "Of these, the runs added for the analysis of the Fermi level (methods run: r²SCAN+rVV10) used 6.4 vCPU-minutes.", "A calculation may also rest on runs that weren't added for it."]}}